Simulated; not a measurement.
{"formula": "LiAl", "space_group": "Fd-3m", "property": "optical response and colour of a metal", "method": {"name": "r²SCAN", "program": "dft", "known_error": "In our tests on 21 metals, its reflectance near 633 nm missed the measured one by 4 percentage points in the median, but by 19 to 28 in copper, TiN and AuAl₂, and in an earlier test by 38 in VN."}, "notes": ["The spectrum is that of independent particles, without local fields or spin–orbit coupling. The free electrons' damping isn't calculated, but taken as 0.1 eV. The transitions between bands are smeared by 0.1 eV, and their lifetimes, which would smooth peaks and dips, are left out.", "A reflectance is a flat surface's at normal incidence, and the colour is that of its mirror reflection in daylight. They and ε are means over polarisations. The film is free-standing and has that mean ε, and the sunlight is AM1.5G. The sphere is far smaller than the wavelength, and a value for a range is a mean over photon energy.", "The lowest plasmon is taken as the first energy at which ε₁ rises through zero with an ε₂ under 2, or under 5 if that zero is sharp. The strongest peak of energy loss can lie far higher. Over 8 eV ε₁ often grazes zero, so the plasmon can be many eV wide, and another zero could have counted. Its energy hasn't been tested against measurement."], "structure": {"origin_choice": 2, "cell": {"a": 6.343}, "sites": [["Li", "8a", 0.125, 0.125, 0.125], ["Al", "8b", 0.375, 0.375, 0.375]], "relaxed_in": "r²SCAN", "starting_structure": "a calculated one from the Materials Project"}, "values": {"unscreened_plasma_energy_of_free_electrons_eV": 2.61, "lowest_plasmon_eV": 13.57, "interband_onset_eV": null, "reflectance_percent": {"450 nm": 69, "550 nm": 63, "633 nm": 64, "650 nm": 64}, "permittivity_at_633_nm": {"ε1": 10, "ε2": 46}, "interband_ε2": {"0.5 eV": 7.7, "0.75 eV": 2.8, "1 eV": 5.0, "1.25 eV": 7.5, "1.5 eV": 35, "2 eV": 45, "3 eV": 29, "5 eV": 2.5}, "colour_CIELAB": {"L*": 84, "a*": 2, "b*": -4, "C*": 5}, "sunlight_absorbed_by_an_opaque_piece_percent": 40, "daylight_through_a_10_nm_film_percent": 9, "absorption_of_a_small_sphere_in_water_um2_per_um3": {"400 to 700 nm": 6.2, "700 to 1350 nm": 1.1}, "mean_interband_ε2_from_800_to_2500_nm": 9.2}, "ground_state": {"method": "r²SCAN", "program": "dft", "energy_above_hull_meV_per_atom": 0, "magnetic_order": "none"}, "notes_on_the_results": {"notes": ["The mean ε₁ first rises through zero at 0.52 eV, but with an ε₂ of 11 that is too damped to count as a plasmon. The lowest zero that is sharp, or has little loss, is the plasmon at 13.57 eV.", "Up to 8 eV, the mean ε₂ of the transitions between bands has a local peak of 56 at 1.7 eV. It is already over 1 at 0.3 eV, the lowest energy that is looked at, so no onset is given. A clear window, in which it stays under 1 just above the plasmon, is looked for only where the plasmon lies under 5 eV.", "Between 0.5 and 5 eV, a small sphere of it in water absorbs with its most prominent peak at 0.53 eV, where its cross-section for each volume is 4.5 μm² per μm³ and ε is 0.75 + 11i. By 5 eV that cross-section has risen further, to 70. The sphere's plasmon needs ε₁ near −3.5 and a small ε₂."]}, "run_times": {"this_property": ["r²SCAN single point with independent-particle optics (4 atoms, 1,024 k-points, 20 empty bands): 6 s on 4 vCPUs (AMD EPYC)."]}}